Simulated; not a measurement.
{"formula": "NiAs", "space_group": "P6_3/mmc", "property": "relaxed structure and formation energy", "method": {"name": "r²SCAN", "program": "dft", "known_error": "On compounds other than oxides and halides in our tests, it missed measured formation enthalpies by 0.06 eV per atom and volumes by 1.6% on average."}, "notes": ["A learned potential took the relaxation's first steps, and DFT finished it. No distortion of lower symmetry was looked for, except any that an order of spins or orbitals brings, so the crystal may be unstable against one.", "The hull is built from a list of measured and predicted phases of these elements, in the same method. Most of those were relaxed by a learned potential and then loosely by DFT, which in a few left the potential's cell as it was.", "In our tests the cohesive energies of 22 transition metals missed by 0.4 eV per atom on average, and a compound carries its elements' errors in proportion.", "The states at the Fermi level are averaged over about 0.1 eV.", "The formation energy is relative to ferromagnetic fcc Ni and black As (not its usual form).", "The relaxed crystal is itself among the listed phases, one from the Materials Project."], "structure": {"cell": {"a": 3.603, "c": 5.014}, "sites": [["Ni", "2a", 0, 0, 0], ["As", "2c", "1/3", "2/3", 0.25]], "relaxed_in": "r²SCAN", "before_relaxation": {"source": "a measured one from the Crystallography Open Database", "space_group": "P6_3/mmc", "cell": {"a": 3.602, "c": 5.009}, "sites": [["Ni", "2a", 0, 0, 0], ["As", "2c", "1/3", "2/3", 0.25]]}}, "values": {"formation_energy_eV_per_atom": -0.292, "energy_above_hull_meV_per_atom": 8, "cohesive_energy_eV_per_atom": 4.05, "band_gap_eV": 0.0, "states_at_fermi_level_per_eV_per_atom": 0.46, "unenhanced_sommerfeld_coefficient_mJ_per_K2_per_mol_of_atoms": 1.09, "density_g_per_cm3": 7.87, "volume_Å3_per_atom": 14.09, "magnetic_order": "none", "dimensions_of_bonding": 3, "is_polar": false, "nearest_neighbours_Å": {"Ni–As": 2.43}, "neighbours": {"Ni": "6 As at 2.43 Å and 2 Ni at 2.51 Å [NiAs₆ octahedron, angles 84 to 96°]", "As": "6 Ni at 2.43 Å"}, "lowest_mixture_of_other_formulas": [{"formula": "Ni11As8", "space_group": "P4_12_12", "share_of_atoms": 0.679, "formation_energy_eV_per_atom": -0.309, "structure_is_from": "the Materials Project"}, {"formula": "NiAs2", "space_group": "Pnnm", "share_of_atoms": 0.321, "formation_energy_eV_per_atom": -0.28, "structure_is_from": "the Materials Project"}], "energy_above_that_mixture_meV_per_atom": 8}, "measured": ["Measured at an unlisted temperature: a = 3.602 Å and c = 5.009 Å (Wyckoff, Crystal Structures, volume 1, 1963; COD 9008902). The relaxed volume is 0.2% larger.", "Measurements find no magnetic order (quoted by Campbell et al., Crystals, 2026).", "The measured hardness is 4.12 GPa, a mean Vickers hardness, by microindentation, on polished sections of the mineral (Young, thesis, 1961).", "The measured melting point is 1243 K (assessed by the Alloy Phase Diagram Program).", "Measured: band gap 0 eV (niccolite, metallic, no gap).", "Measured: density 7.57 g/cm³ (hexagonal).", "Measured: density 7.77 g/cm³ (niccolite, hexagonal).", "Measured: formation enthalpy -72 kJ/mol (hexagonal, 298 K).", "Measured: formation enthalpy -73.291 kJ/mol (single crystal, 298.15 K).", "Measured: formation enthalpy -72 kJ/mol, or -0.373 eV/atom (hexagonal, 298 K).", "Measured: volume 14.07 Å³/atom (diffraction)."], "notes_on_the_results": {"notes": ["Learned potentials relaxed some other structures of this formula and put them higher, and DFT didn't calculate them. The nearest is in space group Cm, and is estimated to lie about 85 meV per atom higher.", "No lower state came from starting with parallel or opposed spins."]}, "run_times": {"relaxation_and_ground_state": ["r²SCAN single point, 12 runs: from 3 s (4 atoms, 700 k-points, light settings) to 2.4 min (8 atoms, 432 k-points, spin-polarised, light settings) on 4 vCPUs (Intel Xeon), summing to 6.6 min.", "r²SCAN relaxation (4 atoms, 968 k-points, 4 steps): 17 s on 4 vCPUs (Intel Xeon).", "r²SCAN relaxation (4 atoms, 4,212 k-points, 5 steps): 16 s on 16 vCPUs (Intel Xeon).", "r²SCAN single point with band energies (4 atoms, 968 k-points, bands at 273 k-points): 11 s on 4 vCPUs (Intel Xeon).", "Together these used 33 vCPU-minutes."]}}